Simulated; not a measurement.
{"formula": "Nb5Pt4Cu", "space_group": "P4/mmm", "property": "plasma frequency and Fermi velocity", "method": {"name": "r²SCAN", "program": "The DFT code and BoltzTraP2 26.3.1", "known_error": "In our tests on 28 metals, its plasma frequencies missed the measured ones by 13% in the median and were mostly too high, most of all in the magnets Fe and FeSn, at 1.7 and 2.6 times the measured."}, "notes": ["BoltzTraP2 interpolated the bands from 2200 irreducible k-points. The sums over the Fermi surface are at 300 K, without spin–orbit coupling. The plasma frequency is Drude's, unscreened. All electrons are taken to have one mean free path λ, which isn't calculated. Correlations that make electrons heavier are left out."], "structure": {"cell": {"a": 2.797, "c": 20.323}, "sites": [["Nb", "1a", 0, 0, 0], ["Nb", "2g", 0, 0, 0.2029], ["Nb", "2g", 0, 0, 0.4057], ["Pt", "2h", 0.5, 0.5, 0.1014], ["Pt", "2h", 0.5, 0.5, 0.3034], ["Cu", "1d", 0.5, 0.5, 0.5]], "relaxed_in": "r²SCAN", "starting_structure": "a calculated one from the Alexandria database"}, "values": {"plasma_frequency_eV": 5.82, "rms_fermi_velocity_1e5_m_per_s": 5.88, "resistivity_times_mean_free_path_1e-16_ohm_m2": 9.46, "lowest_plasma_frequency_eV": 4.05, "highest_plasma_frequency_eV": 6.53, "resistivity_times_mean_free_path_along_best_axis_1e-16_ohm_m2": 7.74, "resistivity_times_mean_free_path_along_worst_axis_1e-16_ohm_m2": 17.0}, "ground_state": {"method": "r²SCAN", "program": "dft", "energy_above_hull_meV_per_atom": 44, "magnetic_order": "none"}, "notes_on_the_results": {"notes": ["The plasma frequency is 6.53 eV in the ab plane and 4.05 along c, with a root mean square of 5.82. On their own k-mesh, these sums have 0.60 states per eV and atom at the Fermi level.", "The resistivity times λ is 7.74 × 10⁻¹⁶ Ω m² in the ab plane and 17.0 along c, with a harmonic mean of 9.46."]}, "run_times": {"this_property": ["r²SCAN single point with band energies (10 atoms, 288 k-points, bands at 77 k-points): 20 s on 4 vCPUs (AMD EPYC).", "r²SCAN single point with band energies, 10 runs (10 atoms, 288 k-points): from 11 s (bands at 155 k-points) to 21 s (bands at 734 k-points) on 16 vCPUs (AMD EPYC), summing to 2.7 min.", "BoltzTraP2, band interpolation and Boltzmann transport, 5 runs (10 atoms, 14 bands): from 14 s (77 irreducible k-points) to 68 s (2,200 irreducible k-points) on 4 vCPUs (AMD EPYC), summing to 2.3 min.", "Together these used 54 vCPU-minutes."]}}